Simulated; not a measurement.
{"formula": "SnTe3O8", "space_group": "Ia-3", "property": "point defect", "of": {"defect": "interstitial H"}, "method": {"name": "r²SCAN supercell at one k-point, searched from several starting structures in PBEsol, corrected for its size, and set against HSE06's band edges", "program": "VASP 6.6.1, with our DFT code for the band edges and the permittivity, and pydefect 0.10.1 for the correction", "known_error": "Hydrogen's levels were 0.07 eV from measured ones on average in eight semiconductors, though in wide gaps it came out deep where a shallow state is also seen; formation energies were 0.5 eV off for Schottky and Frenkel pairs, nearly all in halides, and a like calculation of neutral oxygen vacancies was 0.8 eV off."}, "notes": ["Charges from +1 to −1 were calculated, in a supercell of 48 atoms whose images lie 9.7 Å apart. There, at one mean-value k-point, away from Γ, VASP relaxed twelve defect structures with PBEsol, and then, with r²SCAN, the best at each charge that the defect held. A relaxation stops, often at its first step in the second functional, once it is predicted to gain under 4 meV more in the first or 8 meV in the second, and that gain is counted. One that runs out of steps may have up to 50 meV left. The size correction (after Kumagai and Oba) uses a static permittivity of 64.", "Only its likeliest places were calculated, so a lower one may have been missed. Only the nearest neighbours are listed, so longer bonds may be left out. HSE06 often makes so wide a gap too narrow, by a few tenths of an eV or, in the widest, by over 2 eV, so levels may lie further from one edge or both than is given, and one just inside the true gap may be missed. The edges' error also passes into the formation energies of charged states, and of those with a shallow or localised carrier.", "The remaining notes are on the crystal's structure and ground state.", "The gap in r²SCAN is typically 20 to 30% too narrow, by our tests."], "structure": {"cell": {"a": 11.256}, "sites": [["Sn", "8a", 0, 0, 0], ["Te", "24d", 0.2024, 0, 0.25], ["O", "16c", 0.1662, 0.1662, 0.1662], ["O", "48e", 0.0674, 0.1391, 0.5966]], "relaxed_in": "r²SCAN", "starting_structure": "a measured one from the Crystallography Open Database"}, "values": {"host_band_gap_eV": 4.65, "stable_charges": [1, -1], "transition_levels": [{"charges": "+1/-1", "above_valence_band_eV": 3.81, "below_conduction_band_eV": 0.84}], "formation_energy_with_fermi_level_at_valence_band_top_eV": {"+1": -2.19, "-1": 5.42}, "formation_energy_with_fermi_level_in_mid_gap_eV": 0.13, "growth_for_these_energies": {"favours_the_defect": "most", "chemical_potentials_from_elements_at_0_K_eV": {"H": -0.76}, "in_equilibrium_with": ["elemental Te", "solid SnO₂ from the Materials Project", "solid H₂O from the Materials Project"]}}, "ground_state": {"method": "r²SCAN", "program": "our DFT code", "energy_above_hull_meV_per_atom": 0, "magnetic_order": "none"}, "notes_on_the_results": {"notes": ["Aligned by the mean electrostatic potential, HSE06's valence-band top lies 0.57 eV below r²SCAN's, and its conduction-band bottom 0.26 eV above r²SCAN's, whose gap is 3.82 eV with the supercell's settings. These values leave out spin–orbit coupling, which narrows the ground state's gap by 0.05 eV. Unless it is said below, a deep level stays put while those edges move, so its depth changes by that edge's shift.", "The level (+1/−1) takes more than one electron at once (negative U), and there the charge 0 lies 0.23 eV higher with its electron self-trapped (and its self-interaction taken out).", "At a charge of +1, it has 1 O at 1.01 Å. At a charge of −1, it has 2 Te at 1.92 to 2.17 Å, and one O atom has moved 0.9 Å away from it.", "From H₂ gas at 1000 K and 1 bar, whatever else that would form, H⁺ costs −2.24 eV with the Fermi level at the valence-band top.", "The following capture's numbers are only for information, and aren't settled, since one of its two states is never stable. At a charge of 0 the defect can capture a hole from the valence-band top, which frees 4.04 eV. The atoms then move, by 5.1 amu^½ Å in mass-weighted distance, and give 1.65 eV to phonons, so the emission peaks at 2.39 eV. Of that relaxation, 0.46 eV is the correction for the cell's size, mostly for the ions' polarisation beyond it. The motion and its forces are only those within the cell. By the forces that set off that motion, the phonons' mean energy is 49 meV, and so the Huang–Rhys factor is 34. That makes the band 0.67 eV wide at half its height in the cold, and 0.78 eV at 300 K. The two states' parabolas cross 0.86 eV up, which is the classical barrier to capture without light. Any error in HSE06's gap passes into these energies. This capture is at the level (+1/0), 4.04 eV above the valence-band top and 0.62 eV below the conduction-band bottom. That isn't among the levels above, since the state at a charge of 0 misses being stable by 0.23 eV where it comes nearest. In that state the electron traps itself. 51% of its orbital is on one Te, with 30% in all on two O nearby. The Te's 4 bonds to O, of 1.87 to 2.34 Å, change by between −0.01 and +0.27 Å. Another bond of 2.15 Å, between one O and one Te, lengthens by 0.28 Å.", "With the Fermi level at the valence-band top, the formation energy is 1.84 eV at a charge of 0. By these runs that charge is never stable.", "H₂ and O₂ are taken as no richer than at 1000 K and 1 bar, and all else is at 0 K. Steam and hydrogen's other gaseous compounds are counted only as solids at 0 K, so in a crystal that hydrogen reduces easily the true formation energy is higher. With the Fermi level less than 2.19 eV above the valence-band top its energy is below zero, so it would form until it had pushed the Fermi level back."]}, "run_times": {"this_property": ["Our DFT code, r²SCAN single point (48 atoms, 3×3×3 k-mesh): 22 s on 4 vCPUs (Intel Xeon).", "Our DFT code, HSE06 single point (48 atoms, 2×2×2 k-mesh): 2.0 min on 16 vCPUs (Intel Xeon).", "Our DFT code, r²SCAN single point with band energies (48 atoms, 3×3×3 k-mesh, bands at 4 k-points): 21 s on 16 vCPUs (AMD EPYC).", "Our DFT code, r²SCAN DFPT Γ-point phonons, permittivity and Born charges with their ground state (48 atoms, 3×3×3 k-mesh, further k-points of its own for the field's response): 3.2 min on 16 vCPUs (AMD EPYC).", "pydefect, finite-size charge corrections, 18 runs: 1 to 3 s each on 4 vCPUs (AMD EPYC), summing to 45 s.", "Its runs, timed or not, include those on the perfect crystal, and any on an element, but not those behind its hull of competing phases."]}}